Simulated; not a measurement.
{"formula": "Sr4Fe6O13", "space_group": "Iba2", "property": "band gap and magnetic moments under pressure", "method": {"name": "r²SCAN+U (U = 2.5 eV on Fe), from cells of slightly less and more volume with the shape and atoms relaxed, at 0 K", "program": "dft", "known_error": "In our tests of r²SCAN on nine mostly stiff crystals without moments, the gap's dE/d ln V was on average 1.0 eV from the measured one and its dE/dP 7 meV per GPa, though a soft crystal's error per GPa can be many times that, and those tests say nothing of a magnet's slopes."}, "notes": ["The remaining notes are on the crystal's structure and ground state.", "In our tests on oxides, the gap in r²SCAN with a U missed measured ones by 0.5 eV on average, and was about as often too wide as too narrow.", "r²SCAN+U can choose the wrong magnetic order, or give one to a crystal that really has none."], "values": {"gap_slope_with_pressure_meV_per_GPa": -46.3, "gap_slope_with_log_volume_eV": 5.7, "least_direct_gap_slope_with_log_volume_eV": 5.91, "log_moment_slope_with_log_volume": 0.07, "hydrostatic_bulk_modulus_GPa": 123}, "structure": {"cell": {"a": 10.945, "b": 19.774, "c": 5.384}, "sites": [["Sr", "8c", 0.1237, 0.1556, 0], ["Sr", "8c", 0.1309, 0.3374, 0.0085], ["Fe", "8c", 0.1036, 0.4519, 0.4936], ["Fe", "8c", 0.123, 0.2555, 0.5078], ["Fe", "8c", 0.1293, 0.0334, 0.4236], ["O", "4a", 0, 0, 0.1951], ["O", "8c", 0.0035, 0.2419, 0.2514], ["O", "8c", 0.0755, 0.4539, 0.1392], ["O", "8c", 0.1144, 0.3563, 0.524], ["O", "8c", 0.1303, 0.1242, 0.5003], ["O", "8c", 0.2234, 0.036, 0.0975], ["O", "8c", 0.2475, 0.2466, 0.7612]], "relaxed_in": "r²SCAN+U (U = 2.5 eV on Fe)", "starting_structure": "a calculated one from the Materials Project"}, "ground_state": {"method": "r²SCAN+U", "program": "dft", "energy_above_hull_meV_per_atom": 26, "band_gap_eV": 1.4, "magnetic_order": "antiferromagnetic"}, "notes_on_the_results": {"notes": ["With 2% less and more volume (steps of 0.02 in ln V), and the shape and atoms relaxed, in the same magnetic order, the pressure changes by +2.57 and −2.35 GPa, which is a bulk modulus of 123 GPa. Each 1% of volume changes a by 0.18%, b by 0.58% and c by 0.24%.", "The r²SCAN+U gap changes by −116 meV when squeezed and by +112 meV when stretched, so dE/d ln V is 5.70 eV and dE/dP is −46.3 meV per GPa.", "The least direct gap changes by −121 meV when squeezed and by +116 meV when stretched, so its dE/d ln V is 5.91 eV and its dE/dP is −48.1 meV per GPa.", "The integral of the spin density's size, which is 1.16 μB per atom, changes by −0.15% when squeezed and by +0.14% when stretched, so d ln m/d ln V is 0.07."]}, "run_times": {"this_property": ["r²SCAN+U relaxation in a fixed cell, 8 runs (92 atoms, 36 k-points, spin-polarised): from 2.8 min (1 step) to 5.4 min (5 steps) on 16 vCPUs (AMD EPYC), summing to 36 min.", "r²SCAN+U single point with band energies, 3 runs (92 atoms, 36 k-points, bands at 16 k-points, spin-polarised): 2.9 to 3.1 min each on 16 vCPUs (AMD EPYC), summing to 9.1 min.", "Together these used 12 vCPU-hours."]}}